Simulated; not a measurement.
{"formula": "Ni4ZnSb", "space_group": "C2/m", "property": "electric field gradients and quadrupole couplings", "method": {"name": "r²SCAN", "program": "our DFT code", "known_error": "In our tests on 74 crystals, 83 quadrupole couplings of various elements lay typically 10% from the measured ones, and within 25% four times in five, though small ones can be far off."}, "notes": ["The gradients are for atoms at rest. Vzz is the tensor's principal value of largest size. A coupling is the size of eQVzz/h, for the isotope's tabulated quadrupole moment Q (Stone, IAEA, INDC(NDS)-0833, 2021). A site's number counts its element's sites in the structure's order.", "Spin–orbit coupling is left out, which can move the gradients at and beside Sb. In our tests it moved some heavy elements' by next to nothing, and Bi's in Bi₂Se₃ by over half."], "caution": "Some of these results are doubtful; see the notes after them.", "values": {"sites": {"Ni1": {"Vzz_1e21_V_per_m2": -1.77, "asymmetry": 0.7, "isotope": "61Ni", "quadrupole_coupling_size_MHz": 6.94, "highest_NQR_line_MHz": 3.74}, "Ni2": {"Vzz_1e21_V_per_m2": 1.33, "asymmetry": 0.25, "isotope": "61Ni", "quadrupole_coupling_size_MHz": 5.19, "highest_NQR_line_MHz": 2.63}, "Zn": {"Vzz_1e21_V_per_m2": 3.87, "asymmetry": 0.71, "isotope": "67Zn", "quadrupole_coupling_size_MHz": 11.4, "highest_NQR_line_MHz": 3.17}, "Sb": {"Vzz_1e21_V_per_m2": 8.12, "asymmetry": 0.01, "Vzz_axis": "towards a neighbouring Zn", "isotope": "121Sb", "quadrupole_coupling_size_MHz": 107, "highest_NQR_line_MHz": 32.0}}}, "structure": {"cell": {"a": 4.409, "b": 7.856, "c": 4.399, "beta": 102.99}, "sites": [["Ni", "4g", 0, 0.33, 0], ["Ni", "4h", 0, 0.1658, 0.5], ["Zn", "2a", 0, 0, 0], ["Sb", "2d", 0, 0.5, 0.5]], "relaxed_in": "r²SCAN", "starting_structure": "a calculated one from the Alexandria database"}, "ground_state": {"method": "r²SCAN", "program": "our DFT code", "energy_above_hull_meV_per_atom": 112, "magnetic_order": "none"}, "notes_on_the_results": {"notes": ["By Löwdin's projections, Sb's p orbital along the axis of Vzz holds 1.26 electrons, and the two across it 1.27 each on average. These counts move charge from anions to cations, so they compare only between sites with like neighbours, and to about 0.03 electron. In our tests an imbalance of under 0.2 electron followed the gradient poorly.", "The gradient at Ni1 and Ni2 is less sure than the known error says. In our repeats of gradients over 0.3 × 10²¹ V/m² that passed our other checks, our DFT code's and VASP's sizes differed by over a quarter at 17 of 48 sites of Ni and 12 of 44 of Ir, against 4% of all others.", "At Ni1, Ni2 and Zn, a coarser mesh of k-points may change the gradient by up to a quarter, or by 0.04 × 10²¹ V/m² where it is small."]}, "run_times": {"this_property": ["Our DFT code, r²SCAN single point with electric field gradients, 2 runs (6 atoms): 39 s (2,400 k-points) and 77 s (5,400 k-points) on 16 vCPUs (Intel Xeon).", "Our DFT code, r²SCAN single point (6 atoms, 1,215 k-points): 61 s on 4 vCPUs (Intel Xeon).", "Together these used 35 vCPU-minutes."]}}